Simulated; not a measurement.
{"formula": "Pd6Ge2Si", "space_group": "P-62m", "property": "band gap", "method": {"name": "HSE06, without phonons or spin–orbit coupling", "program": "dft", "known_error": "In our tests HSE06 closed several narrow gaps, of up to 0.3 eV, and an optical one of 0.75 eV. A zero can also be false where the real crystal has a lower symmetry."}, "values": {"band_gap_eV": 0.0}, "structure": {"cell": {"a": 6.614, "c": 3.489}, "sites": [["Pd", "3f", 0.2578, 0, 0], ["Pd", "3g", 0.6094, 0, 0.5], ["Ge", "2c", "1/3", "2/3", 0], ["Si", "1b", 0, 0, 0.5]], "relaxed_in": "r²SCAN", "starting_structure": "a calculated one from the Open Quantum Materials Database"}, "ground_state": {"method": "r²SCAN", "program": "dft", "energy_above_hull_meV_per_atom": 0, "band_gap_eV": 0.0, "magnetic_order": "none"}, "run_times": {"this_property": ["HSE06 single point with band energies (9 atoms, 128 k-points, bands at 3 k-points): 40 s on 16 vCPUs (AMD EPYC)."]}}